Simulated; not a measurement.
{"subject": "A step of wet etching: the Si–O bond of SiF₃–OAs(OH)₂, attacked in water by F⁻, with 3 further water molecules", "context": "The cluster is a free molecule that stands for one site of arsenic-doped oxide, with no lattice to hold it. The etchant is met in ammonium fluoride and buffered HF. Clusters and etchants are crossed systematically, so this needn't be a workable etch, and one step's rate isn't a film's etch rate.", "cluster_smiles": "O[As](O)[O:2][Si:1](F)(F)F", "etchant_smiles": "[F-:3]", "numbered_atoms": "1 is the centre, 2 leaves it, and 3 or an atom like it attacks. Protons on N, O, S and halogens are free to move, so the names are of the starting forms.", "total_charge": -1, "method": {"search": "A learned potential (OrbMol-v2), with a correction for the solvent that we fitted to DFT, searched at random for the complexes, intermediates and saddles, with protons passing directly or by way of the other molecules. It kept only paths on which the named etchant breaks the named bond, though a water may bind the centre too, and which leave the cluster's other bonds whole. So an attack by another of the molecules, on another bond or on a capping group may be faster. Most of that search ran on a quicker network that we taught to copy the potential, which then refined the lowest. All structures are closed shells, so no path by way of radicals, or of the solid's own electrons and holes, was searched.", "structures_and_vibrations": "B3LYP-D4 in PySCF, in a C-PCM continuum of water with SMD's radii (but at least 2 Å for metals), then converged the lowest candidates, followed each saddle downhill to both its ends by relaxations in short steps, and gave the vibrations, by differences of its forces. Its basis is def2-SVP on H to F, and def2-TZVP on heavier atoms without the main groups' f functions, with diffuse functions on N, chalcogens and halogens. Every structure, vibration and energy here is from DFT or beyond. ", "energies": "Final energies are single points by PySCF, in the def2-TZVPD basis with density fitting, in SMD's continuum of water at 25 °C, with SMD18's radii for Br and I and at least 2 Å for each metal. Elements past Kr have def2's scalar-relativistic core potentials, and there is no other relativity, no spin–orbit coupling and no counterpoise correction. The second continuum is C-PCM, with 1.2 times the van der Waals radii (1.32 Å for H, and at least 2.4 Å for metals) and no surface tensions. The values in a vacuum are on the same structures. There most ions with two or more negative charges don't bind their last electrons, which only the basis holds in. CCSD(T) is a composite estimate of its basis limit in a vacuum, with ωB97M-V's solvation energy added: Hartree–Fock in quadruple zeta, MP2's correlation extrapolated from triple and quadruple zeta (both by PySCF), and Psi4's DLPNO-CCSD(T) less its local MP2 in triple zeta, with its normal cut-offs, but for a tight one on pairs and looser ones on triples. The bases are jun-cc-pV(n+d)Z for H, B to F and Al to Cl, cc-pwCVnZ for the d block, and aug-cc-pwCVnZ less its highest diffuse shell for the heavier p block, with core potentials from Cu on. The d block's outer cores and the heavier p block's d shells are correlated, and other cores are frozen. On 14 small reactions of ours, the local approximation was 0.014 eV (0.6% of their mean size) from canonical CCSD(T) on average, and at most 0.04 eV (3%), and bound every complex a little too weakly.", "charges_and_bond_orders": "Charges, Wiberg's bond orders (both in intrinsic atomic orbitals) and frontier levels are ωB97M-V's in SMD. Atoms are numbered by their lines in that point's own structure, and angles are in degrees.", "free_energies": "A free energy adds to each method's energy the zero-point and thermal terms of a rigid rotor and harmonic oscillator, with Grimme's free-rotor entropy for soft modes, at 1 mol/L. Each state is the lowest arrangement that was found for it, with no symmetry number or entropy of conformers, so values are for one bond. Changes of conformer and of hydrogen bonds, the moves of protons away from an intermediate's centre or within the reactants' and products' complexes, and a metal's uptake of water are all taken to be fast.", "barriers_and_rates": "The barrier is the largest rise in free energy along the path, from the separate reactants, their complex, or any intermediate that is reached before that rise's top. B3LYP-D4, with estimated thermal terms, judges which minima off the path are so reached. But where such a minimum seemed deep enough to raise the barrier, and its way in lay within about 30 kJ/mol of that top, ωB97M-V at 25 °C settles it for all methods. Every method's barrier is along the path that is lowest by ωB97M-V, which needn't be its own lowest. Rates are Eyring's, with no tunnelling or recrossing. The continuum is that of pure water at 25 °C at every temperature, which is a rough stand-in for a hot or concentrated bath, and its own entropy is counted in the energy. Bringing molecules together costs a gas's entropy here, so a barrier from the separate reactants probably grows too fast with temperature, by roughly 15 kJ/mol in 100 K, and these rates give no reliable activation energy."}, "known_errors": "These calculations missed their check against measurements, in every method. On 31 measured rates of molecules in water, ωB97M-V's barriers are 13 kJ/mol (17%) off on average, which is over a hundredfold in rate. It orders 49 of 53 clearly different pairs of molecules' rates rightly, but its differences are about as far off as the measured ones are large. Against 19 etch rates of Si, Ge and their compounds, each taken as one site's barrier, it's 27 kJ/mol (30%) off, and orders only 16 of 21 clear pairs rightly, so it doesn't predict selectivities. Its 22 activation energies are 30 kJ/mol (51%) too low on average. No molecule tested an oxidation, fluoride's attack on Si, or any bond of Si or Ge but Si–O, and nothing tested HfO₂, ZrO₂, a low-k film or any III–V compound but AlN. For Si–O bonds, ωB97M-V's barriers are 13 kJ/mol (19%) too high on average for four methylsiloxanes with H₃O⁺ and OH⁻, but 30 (30%) too low against six etch rates of silica. In our own tests, three new searches in place of the one, with an earlier and less thorough way of following them up, moved 102 barriers by 4 kJ/mol (6%) on average, 13 of them by over 10, and by at most 26. Converging and vibrating the structures again in a triple-zeta basis on every atom moved 21 smaller cases' barriers by 1.2 kJ/mol (1.4%) on average, and by at most 4. The forces leave out the grid's response. Adding it, on a finer grid, moved 34 structures' free energies by 0.3 kJ/mol on average (0.4% of a typical barrier), and by at most 3.", "separate_reactants": {"about": "The zero of every level is the cluster alone at 1 mol/L, and the etchant together with its waters at 1 mol/L, each in the continuum.", "cluster": {"centre": "Si5", "centre's_charge": 2.1, "centre's_neighbours": [{"atoms": "Si5–O4", "group": "O(As), which leaves", "length_ang": 1.585, "bond_order": 0.85, "charge": -0.98, "hydrogen_bonds_accepted": 0}, {"atoms": "Si5–F6", "group": "F", "length_ang": 1.59, "bond_order": 0.65, "charge": -0.57, "hydrogen_bonds_accepted": 0, "angle_from_the_leaving_atom": 114}, {"atoms": "Si5–F7", "group": "F", "length_ang": 1.59, "bond_order": 0.65, "charge": -0.57, "hydrogen_bonds_accepted": 0, "angle_from_the_leaving_atom": 110}, {"atoms": "Si5–F8", "group": "F", "length_ang": 1.59, "bond_order": 0.65, "charge": -0.57, "hydrogen_bonds_accepted": 0, "angle_from_the_leaving_atom": 114}], "highest_filled_eV": -10.45, "lowest_empty_eV": 0.777}, "etchant_with_its_waters": {"molecules": "F⁻ + 3 H₂O", "highest_filled_eV": -11.043, "imaginary_modes_counted_as_real_per_cm": ["44i"]}}, "mechanism": "associative: the centre takes a new group, and the bond breaks afterwards", "lowest_path_found": [{"point": "the reactants' complex", "molecules": "AsSiH₂O₃F₃ + F⁻ + 3 H₂O", "free_energy_at_25_C_kJ_per_mol": {"ωB97M-V": 20.4, "PBE0-D3(BJ)": 16.6, "r²SCAN-D4": 11.5, "LC-ωPBE-D3(BJ)": 22.4, "ωB97M-V in C-PCM": 9.6}, "energy_without_thermal_terms_by_ωB97M-V_kJ_per_mol": -52.6, "centre": "Si5", "centre's_charge": 2.09, "centre's_neighbours": [{"atoms": "Si5–O4", "group": "O(As), which leaves", "length_ang": 1.574, "bond_order": 0.88, "charge": -0.98, "hydrogen_bonds_accepted": 0}, {"atoms": "Si5–F6", "group": "F", "length_ang": 1.591, "bond_order": 0.65, "charge": -0.57, "hydrogen_bonds_accepted": 0, "angle_from_the_leaving_atom": 111}, {"atoms": "Si5–F7", "group": "F", "length_ang": 1.591, "bond_order": 0.64, "charge": -0.57, "hydrogen_bonds_accepted": 0, "angle_from_the_leaving_atom": 115}, {"atoms": "Si5–F8", "group": "F", "length_ang": 1.594, "bond_order": 0.64, "charge": -0.58, "hydrogen_bonds_accepted": 0, "angle_from_the_leaving_atom": 113}]}, {"point": "saddle 1", "what": "Between the two ends of its descents, Si5–F9 forms.", "unstable_mode_per_cm": "73i", "that_mode_mostly_changes": ["Si5–F9"], "free_energy_at_25_C_kJ_per_mol": {"ωB97M-V": 22.2, "PBE0-D3(BJ)": 23.1, "r²SCAN-D4": 15.0, "LC-ωPBE-D3(BJ)": 27.2, "ωB97M-V in C-PCM": 11.8}, "energy_without_thermal_terms_by_ωB97M-V_kJ_per_mol": -53.2, "centre": "Si5", "centre's_charge": 2.07, "centre's_neighbours": [{"atoms": "Si5–O4", "group": "O(As), which leaves", "length_ang": 1.579, "bond_order": 0.86, "charge": -0.97, "hydrogen_bonds_accepted": 0}, {"atoms": "Si5–F6", "group": "F", "length_ang": 1.591, "bond_order": 0.64, "charge": -0.57, "hydrogen_bonds_accepted": 0, "angle_from_the_leaving_atom": 118}, {"atoms": "Si5–F7", "group": "F", "length_ang": 1.593, "bond_order": 0.64, "charge": -0.57, "hydrogen_bonds_accepted": 0, "angle_from_the_leaving_atom": 118}, {"atoms": "Si5–F8", "group": "F", "length_ang": 1.612, "bond_order": 0.61, "charge": -0.59, "hydrogen_bonds_accepted": 0, "angle_from_the_leaving_atom": 105}, {"atoms": "Si5–F9", "group": "F", "length_ang": 2.609, "bond_order": 0.1, "charge": -0.65, "hydrogen_bonds_accepted": 3, "angle_from_the_leaving_atom": 83}], "other_imaginary_modes_counted_as_real_per_cm": ["30i"]}, {"point": "intermediate 1", "what": "an adduct", "molecules": "AsSiH₂O₃F₄⁻ + 3 H₂O", "free_energy_at_25_C_kJ_per_mol": {"ωB97M-V": -29.5, "PBE0-D3(BJ)": -27.0, "r²SCAN-D4": -33.3, "LC-ωPBE-D3(BJ)": -25.8, "ωB97M-V in C-PCM": -47.0}, "energy_without_thermal_terms_by_ωB97M-V_kJ_per_mol": -108.1, "centre": "Si5", "centre's_charge": 2.02, "centre's_neighbours": [{"atoms": "Si5–O4", "group": "O(As), which leaves", "length_ang": 1.644, "bond_order": 0.73, "charge": -0.98, "hydrogen_bonds_accepted": 0}, {"atoms": "Si5–F6", "group": "F", "length_ang": 1.695, "bond_order": 0.52, "charge": -0.64, "hydrogen_bonds_accepted": 0, "angle_from_the_leaving_atom": 95}, {"atoms": "Si5–F7", "group": "F", "length_ang": 1.643, "bond_order": 0.58, "charge": -0.6, "hydrogen_bonds_accepted": 0, "angle_from_the_leaving_atom": 119}, {"atoms": "Si5–F8", "group": "F", "length_ang": 1.639, "bond_order": 0.6, "charge": -0.6, "hydrogen_bonds_accepted": 0, "angle_from_the_leaving_atom": 122}, {"atoms": "Si5–F9", "group": "F", "length_ang": 1.717, "bond_order": 0.49, "charge": -0.62, "hydrogen_bonds_accepted": 1, "angle_from_the_leaving_atom": 91}]}, {"point": "saddle 2", "what": "Between the two ends of its descents, Si5–O11 forms.", "unstable_mode_per_cm": "89i", "that_mode_mostly_changes": ["Si5–O11"], "free_energy_at_25_C_kJ_per_mol": {"ωB97M-V": -5.7, "PBE0-D3(BJ)": 1.8, "r²SCAN-D4": -8.6, "LC-ωPBE-D3(BJ)": 1.8, "ωB97M-V in C-PCM": -21.5}, "energy_without_thermal_terms_by_ωB97M-V_kJ_per_mol": -85.4, "centre": "Si5", "centre's_charge": 2.01, "centre's_neighbours": [{"atoms": "Si5–O4", "group": "O(As), which leaves", "length_ang": 1.694, "bond_order": 0.65, "charge": -0.94, "hydrogen_bonds_accepted": 1}, {"atoms": "Si5–F6", "group": "F", "length_ang": 1.635, "bond_order": 0.58, "charge": -0.61, "hydrogen_bonds_accepted": 0, "angle_from_the_leaving_atom": 106}, {"atoms": "Si5–F7", "group": "F", "length_ang": 1.691, "bond_order": 0.52, "charge": -0.63, "hydrogen_bonds_accepted": 0, "angle_from_the_leaving_atom": 90}, {"atoms": "Si5–F8", "group": "F", "length_ang": 1.676, "bond_order": 0.54, "charge": -0.64, "hydrogen_bonds_accepted": 0, "angle_from_the_leaving_atom": 88}, {"atoms": "Si5–F9", "group": "F", "length_ang": 1.657, "bond_order": 0.57, "charge": -0.62, "hydrogen_bonds_accepted": 0, "angle_from_the_leaving_atom": 151}, {"atoms": "Si5–O11", "group": "OH₂", "length_ang": 2.9, "bond_order": 0.07, "charge": -0.83, "hydrogen_bonds_accepted": 0, "angle_from_the_leaving_atom": 76}]}, {"point": "intermediate 2", "what": "an adduct", "molecules": "AsSiH₄O₄F₄⁻ + 2 H₂O", "free_energy_at_25_C_kJ_per_mol": {"ωB97M-V": -21.8, "PBE0-D3(BJ)": -13.2, "r²SCAN-D4": -26.9, "LC-ωPBE-D3(BJ)": -16.7, "ωB97M-V in C-PCM": -38.8}, "energy_without_thermal_terms_by_ωB97M-V_kJ_per_mol": -112.4, "centre": "Si5", "centre's_charge": 1.96, "centre's_neighbours": [{"atoms": "Si5–O4", "group": "O(As), which leaves", "length_ang": 1.767, "bond_order": 0.54, "charge": -0.94, "hydrogen_bonds_accepted": 1}, {"atoms": "Si5–F6", "group": "F", "length_ang": 1.683, "bond_order": 0.53, "charge": -0.64, "hydrogen_bonds_accepted": 0, "angle_from_the_leaving_atom": 93}, {"atoms": "Si5–F7", "group": "F", "length_ang": 1.702, "bond_order": 0.49, "charge": -0.64, "hydrogen_bonds_accepted": 0, "angle_from_the_leaving_atom": 91}, {"atoms": "Si5–F8", "group": "F", "length_ang": 1.687, "bond_order": 0.51, "charge": -0.65, "hydrogen_bonds_accepted": 0, "angle_from_the_leaving_atom": 89}, {"atoms": "Si5–F9", "group": "F", "length_ang": 1.692, "bond_order": 0.52, "charge": -0.65, "hydrogen_bonds_accepted": 0, "angle_from_the_leaving_atom": 174}, {"atoms": "Si5–O11", "group": "OH₂", "length_ang": 1.939, "bond_order": 0.37, "charge": -0.72, "hydrogen_bonds_accepted": 0, "angle_from_the_leaving_atom": 88}]}, {"point": "saddle 3", "what": "Between the two ends of its descents, H15 moves from O10 to O4, H16 moves from O12 to O10 and H19 moves from O11 to O12.", "unstable_mode_per_cm": "655i", "that_mode_mostly_changes": ["O12–H16", "O10–H16"], "free_energy_at_25_C_kJ_per_mol": {"ωB97M-V": 10.5, "PBE0-D3(BJ)": 9.2, "r²SCAN-D4": -7.2, "LC-ωPBE-D3(BJ)": 7.9, "ωB97M-V in C-PCM": -0.8}, "energy_without_thermal_terms_by_ωB97M-V_kJ_per_mol": -67.8, "centre": "Si5", "centre's_charge": 1.93, "centre's_neighbours": [{"atoms": "Si5–O4", "group": "O(As), which leaves", "length_ang": 1.819, "bond_order": 0.51, "charge": -0.91, "hydrogen_bonds_accepted": 1}, {"atoms": "Si5–F6", "group": "F", "length_ang": 1.733, "bond_order": 0.47, "charge": -0.62, "hydrogen_bonds_accepted": 1, "angle_from_the_leaving_atom": 90}, {"atoms": "Si5–F7", "group": "F", "length_ang": 1.692, "bond_order": 0.5, "charge": -0.65, "hydrogen_bonds_accepted": 0, "angle_from_the_leaving_atom": 89}, {"atoms": "Si5–F8", "group": "F", "length_ang": 1.734, "bond_order": 0.48, "charge": -0.62, "hydrogen_bonds_accepted": 1, "angle_from_the_leaving_atom": 89}, {"atoms": "Si5–F9", "group": "F", "length_ang": 1.706, "bond_order": 0.51, "charge": -0.66, "hydrogen_bonds_accepted": 0, "angle_from_the_leaving_atom": 177}, {"atoms": "Si5–O11", "group": "OH", "length_ang": 1.769, "bond_order": 0.54, "charge": -0.87, "hydrogen_bonds_accepted": 1, "angle_from_the_leaving_atom": 91}], "other_changing_bonds": [{"atoms": "O4–H15", "length_ang": 1.503, "bond_order": 0.2}, {"atoms": "O10–H15", "length_ang": 1.04, "bond_order": 0.63}, {"atoms": "O10–H16", "length_ang": 1.185, "bond_order": 0.44}, {"atoms": "O11–H19", "length_ang": 1.485, "bond_order": 0.21}, {"atoms": "O12–H16", "length_ang": 1.234, "bond_order": 0.4}, {"atoms": "O12–H19", "length_ang": 1.044, "bond_order": 0.63}], "other_imaginary_modes_counted_as_real_per_cm": ["8i"]}, {"point": "intermediate 3", "what": "an adduct", "molecules": "AsSiH₄O₄F₄⁻ + 2 H₂O", "free_energy_at_25_C_kJ_per_mol": {"ωB97M-V": -10.7, "PBE0-D3(BJ)": -3.6, "r²SCAN-D4": -14.7, "LC-ωPBE-D3(BJ)": -6.1, "ωB97M-V in C-PCM": -20.7}, "energy_without_thermal_terms_by_ωB97M-V_kJ_per_mol": -97.4, "centre": "Si5", "centre's_charge": 1.97, "centre's_neighbours": [{"atoms": "Si5–O4", "group": "OH(As), which leaves", "length_ang": 1.973, "bond_order": 0.36, "charge": -0.77, "hydrogen_bonds_accepted": 0}, {"atoms": "Si5–F6", "group": "F", "length_ang": 1.682, "bond_order": 0.53, "charge": -0.64, "hydrogen_bonds_accepted": 0, "angle_from_the_leaving_atom": 177}, {"atoms": "Si5–F7", "group": "F", "length_ang": 1.693, "bond_order": 0.51, "charge": -0.65, "hydrogen_bonds_accepted": 0, "angle_from_the_leaving_atom": 86}, {"atoms": "Si5–F8", "group": "F", "length_ang": 1.689, "bond_order": 0.52, "charge": -0.64, "hydrogen_bonds_accepted": 0, "angle_from_the_leaving_atom": 85}, {"atoms": "Si5–F9", "group": "F", "length_ang": 1.712, "bond_order": 0.48, "charge": -0.62, "hydrogen_bonds_accepted": 1, "angle_from_the_leaving_atom": 88}, {"atoms": "Si5–O11", "group": "OH", "length_ang": 1.743, "bond_order": 0.57, "charge": -0.9, "hydrogen_bonds_accepted": 1, "angle_from_the_leaving_atom": 88}]}, {"point": "saddle 4", "what": "Between the two ends of its descents, Si5–O4 breaks.", "unstable_mode_per_cm": "55i", "that_mode_mostly_changes": ["O4–Si5"], "free_energy_at_25_C_kJ_per_mol": {"ωB97M-V": -7.5, "PBE0-D3(BJ)": -1.7, "r²SCAN-D4": -11.9, "LC-ωPBE-D3(BJ)": -0.9, "ωB97M-V in C-PCM": -21.9}, "energy_without_thermal_terms_by_ωB97M-V_kJ_per_mol": -92.1, "centre": "Si5", "centre's_charge": 2.02, "centre's_neighbours": [{"atoms": "Si5–O4", "group": "OH(As), which leaves", "length_ang": 2.676, "bond_order": 0.11, "charge": -0.83, "hydrogen_bonds_accepted": 0}, {"atoms": "Si5–F6", "group": "F", "length_ang": 1.638, "bond_order": 0.58, "charge": -0.62, "hydrogen_bonds_accepted": 0, "angle_from_the_leaving_atom": 176}, {"atoms": "Si5–F7", "group": "F", "length_ang": 1.682, "bond_order": 0.54, "charge": -0.64, "hydrogen_bonds_accepted": 0, "angle_from_the_leaving_atom": 84}, {"atoms": "Si5–F8", "group": "F", "length_ang": 1.657, "bond_order": 0.57, "charge": -0.62, "hydrogen_bonds_accepted": 0, "angle_from_the_leaving_atom": 75}, {"atoms": "Si5–F9", "group": "F", "length_ang": 1.694, "bond_order": 0.51, "charge": -0.61, "hydrogen_bonds_accepted": 1, "angle_from_the_leaving_atom": 84}, {"atoms": "Si5–O11", "group": "OH", "length_ang": 1.698, "bond_order": 0.65, "charge": -0.89, "hydrogen_bonds_accepted": 1, "angle_from_the_leaving_atom": 79}]}, {"point": "the products' complex", "molecules": "SiHOF₄⁻ + AsH₃O₃ + 2 H₂O", "free_energy_at_25_C_kJ_per_mol": {"ωB97M-V": -27.6, "PBE0-D3(BJ)": -26.3, "r²SCAN-D4": -34.2, "LC-ωPBE-D3(BJ)": -22.1, "ωB97M-V in C-PCM": -37.2}, "energy_without_thermal_terms_by_ωB97M-V_kJ_per_mol": -106.4, "centre": "Si5", "centre's_charge": 2.04, "centre's_neighbours": [{"atoms": "Si5–O4", "group": "OH(As), which leaves", "length_ang": 4.062, "bond_order": 0, "charge": -0.83, "hydrogen_bonds_accepted": 1}, {"atoms": "Si5–F6", "group": "F", "length_ang": 1.686, "bond_order": 0.52, "charge": -0.65, "hydrogen_bonds_accepted": 0}, {"atoms": "Si5–F7", "group": "F", "length_ang": 1.638, "bond_order": 0.59, "charge": -0.61, "hydrogen_bonds_accepted": 0}, {"atoms": "Si5–F8", "group": "F", "length_ang": 1.64, "bond_order": 0.59, "charge": -0.61, "hydrogen_bonds_accepted": 0}, {"atoms": "Si5–F9", "group": "F", "length_ang": 1.717, "bond_order": 0.49, "charge": -0.63, "hydrogen_bonds_accepted": 1}, {"atoms": "Si5–O11", "group": "OH", "length_ang": 1.654, "bond_order": 0.71, "charge": -0.9, "hydrogen_bonds_accepted": 1}]}], "barrier": {"at_25_C_kJ_per_mol": {"ωB97M-V": 39.9, "PBE0-D3(BJ)": 36.2, "r²SCAN-D4": 26.0, "LC-ωPBE-D3(BJ)": 33.7, "ωB97M-V in C-PCM": 46.2}, "range_over_the_methods_kJ_per_mol": 20.2, "that_range_as_percent_of_ωB97M-V's_barrier": 51, "by_ωB97M-V_it_runs": "from intermediate 1 to saddle 3", "its_parts_by_ωB97M-V_kJ_per_mol": {"energy_in_a_vacuum": 114.9, "the_continuum": -74.5, "zero_point_energy": -8.0, "thermal_enthalpy": -7.2, "minus_T_times_entropy": 14.7}, "the_same_rise_by_the_structures'_B3LYP-D4_kJ_per_mol": 35.4}, "rates": [{"celsius": 25, "barrier_by_ωB97M-V_kJ_per_mol": 39.9, "log10_of_the_rate_per_second_with_1_mol_per_L_of_etchant": {"ωB97M-V": 5.8, "PBE0-D3(BJ)": 6.5, "r²SCAN-D4": 8.2, "LC-ωPBE-D3(BJ)": 6.9, "ωB97M-V in C-PCM": 4.7}}, {"celsius": 80, "barrier_by_ωB97M-V_kJ_per_mol": 42.1, "log10_of_the_rate_per_second_with_1_mol_per_L_of_etchant": {"ωB97M-V": 6.6, "PBE0-D3(BJ)": 7.2, "r²SCAN-D4": 8.7, "LC-ωPBE-D3(BJ)": 7.1, "ωB97M-V in C-PCM": 5.7}}], "net_reaction": {"about": "That bond's reaction with the neutral reagent, between separate molecules in the continuum with no explicit water, each at 1 mol/L but for water, which is pure. Against eight measured equilibria, ωB97M-V's net reactions are 28 kJ/mol (109%) too favourable for the four in which HF replaces a borate's OH, and 6 (47%) off on average for the rest. Against the NBS tables (Wagman et al., J. Phys. Chem. Ref. Data 11, Suppl. 2, 1982), ωB97M-V in SMD hydrates a lone HF 14 kJ/mol (43%) too weakly, and a water 4 kJ/mol (16%) too strongly, which by itself makes the side with HF too high.", "smiles": "F + O[As](O)O[Si](F)(F)F >> F[Si](F)(F)F + O[As](O)O", "free_energy_at_25_C_kJ_per_mol": {"ωB97M-V": -14.2, "PBE0-D3(BJ)": -15.7, "r²SCAN-D4": -21.1, "LC-ωPBE-D3(BJ)": -12.7, "CCSD(T)": -18.5, "ωB97M-V in C-PCM": -14.4}, "energy_without_thermal_terms_by_ωB97M-V_kJ_per_mol": -2.0}, "other_saddles_or_held_points": {"about": "These are the structures' own B3LYP-D4 energies, with no thermal terms, above the reactants' complex. None is on the paths above.", "list": [{"between": ["intermediate 3", "an adduct"], "is_a_saddle": true, "energy_kJ_per_mol": -6.1, "changing_bonds_ang": ["O–H 1.23", "O–H 1.19"]}, {"between": ["intermediate 2", "an adduct"], "is_a_saddle": true, "energy_kJ_per_mol": -3.6, "changing_bonds_ang": ["O–H 1.29", "O–H 1.04", "O–H 1.14", "O–H 1.49"]}, {"between": ["intermediate 3", "an adduct"], "is_a_saddle": true, "energy_kJ_per_mol": -1.8, "changing_bonds_ang": ["O–H 1.89"]}, {"between": ["an adduct", "an adduct"], "is_a_saddle": true, "energy_kJ_per_mol": -1.0, "changing_bonds_ang": ["F–H 1.38", "O–H 1.05", "O–H 1.17", "O–H 1.25"]}, {"between": ["the reactants' complex", "an adduct"], "is_a_saddle": true, "energy_kJ_per_mol": 6.5, "changing_bonds_ang": ["Si–O 2.71"]}, {"between": ["an adduct", "an adduct"], "is_a_saddle": true, "energy_kJ_per_mol": 14.6, "changing_bonds_ang": ["O–H 1.27", "Si–F 2.31", "F–H 1.09"]}, {"between": ["intermediate 2", "an adduct"], "is_a_saddle": true, "energy_kJ_per_mol": 16.4, "changing_bonds_ang": ["O–H 1.15", "O–H 1.05", "O–H 1.29", "O–H 1.50"]}, {"between": ["intermediate 2", "an adduct"], "is_a_saddle": true, "energy_kJ_per_mol": 17.6, "changing_bonds_ang": ["Si–F 3.01"]}]}, "starts_in_the_search": 9823, "series": ["SiF₃ bound to a glass's dopant through O, in which what changes is the group that leaves", "SiF₃–OAs(OH)₂ with each etchant"], "structures_ang": {"the separate cluster": ["O -0.667 -0.196 -1.754", "As 0.953 0.480 -1.353", "O 1.578 -1.188 -1.124", "O 0.561 0.790 0.455", "Si -0.602 0.320 1.424", "F -2.008 0.992 1.106", "F -0.264 0.712 2.927", "F -0.859 -1.249 1.426", "H -1.231 0.500 -2.134", "H 2.539 -1.161 -0.973"], "the reactants' complex": ["O 1.466 -1.751 -1.575", "As -0.315 -1.698 -1.667", "O -0.633 -0.002 -2.099", "O -0.628 -1.455 0.179", "Si 0.076 -1.613 1.578", "F -0.968 -1.474 2.770", "F 1.225 -0.555 1.882", "F 0.768 -3.035 1.779", "F 0.513 1.786 -0.722", "O -3.022 0.771 -0.630", "O -1.145 1.651 1.281", "O 2.689 0.447 -0.659", "H 1.917 -0.917 -1.241", "H -0.136 0.697 -1.550", "H -0.469 1.751 0.554", "H -2.480 1.095 0.124", "H -1.297 2.550 1.609", "H -2.341 0.446 -1.253", "H 1.879 1.038 -0.630", "H 2.901 0.269 0.270"], "saddle 1": ["O 0.027 -0.828 -1.685", "As 1.264 0.376 -2.167", "O 2.739 -0.353 -1.466", "O 0.928 1.571 -0.787", "Si 0.375 1.976 0.635", "F -1.195 1.868 0.878", "F 1.180 1.476 1.915", "F 0.593 3.569 0.743", "F -0.130 -0.576 0.832", "O -2.739 -0.788 0.995", "O -2.719 -0.068 -1.748", "O 2.301 -1.456 0.975", "H -0.058 -0.843 -0.678", "H 2.607 -0.759 -0.562", "H -2.941 -1.729 1.104", "H -1.747 -0.733 1.001", "H -2.854 -0.308 -0.805", "H -1.773 -0.278 -1.890", "H 1.360 -1.134 1.039", "H 2.782 -0.984 1.672"], "intermediate 1": ["O 1.281 -1.001 2.104", "As -0.459 -0.611 2.366", "O -0.384 1.189 2.435", "O -0.892 -0.788 0.601", "Si -2.212 -0.299 -0.250", "F -3.091 0.164 1.123", "F -2.282 1.248 -0.798", "F -3.417 -1.340 -0.636", "F -1.450 -0.732 -1.726", "O 2.214 0.173 -0.221", "O 0.514 2.301 0.103", "O 1.145 -1.413 -2.136", "H 1.653 -0.567 1.294", "H -0.036 1.604 1.600", "H 1.900 -0.426 -0.949", "H 3.160 0.314 -0.377", "H -0.240 2.184 -0.497", "H 1.147 1.579 -0.128", "H 0.193 -1.227 -1.982", "H 1.254 -2.353 -1.927"], "saddle 2": ["O 1.716 -2.393 0.488", "As 2.084 -0.690 0.960", "O 2.198 0.006 -0.740", "O 0.352 -0.206 1.139", "Si -0.273 1.244 1.753", "F -0.454 1.016 3.362", "F 1.292 1.880 1.837", "F -1.798 0.711 1.306", "F -0.816 2.796 1.546", "O -1.888 0.063 -2.169", "O 0.072 1.780 -1.076", "O -0.998 -1.902 -0.456", "H 0.869 -2.462 -0.004", "H 3.106 0.315 -0.901", "H 0.857 1.193 -1.049", "H -1.688 -0.184 -3.084", "H -1.631 -0.723 -1.630", "H -0.627 1.222 -1.484", "H -0.692 -1.236 0.210", "H -1.677 -2.428 -0.008"], "intermediate 2": ["O 1.733 -2.547 0.261", "As 2.118 -0.865 0.812", "O 2.131 -0.072 -0.878", "O 0.434 -0.382 1.133", "Si -0.128 1.273 1.392", "F -0.265 1.073 3.057", "F 1.480 1.819 1.502", "F -1.706 0.751 1.097", "F -0.674 2.872 1.476", "O -1.703 0.292 -2.069", "O 0.063 1.558 -0.516", "O -1.007 -1.900 -0.568", "H 0.862 -2.587 -0.188", "H 3.025 0.252 -1.082", "H 0.880 1.074 -0.819", "H -1.586 -0.576 -1.609", "H -2.634 0.528 -1.933", "H -0.676 1.167 -1.068", "H -0.640 -1.312 0.142", "H -1.708 -2.417 -0.144"], "saddle 3": ["O -3.241 -1.024 0.357", "As -2.008 -0.357 1.525", "O -1.351 -1.931 2.170", "O -0.713 0.006 0.347", "Si 0.107 -0.914 -0.991", "F 0.143 -2.340 -0.006", "F 0.070 0.484 -1.943", "F -1.451 -1.395 -1.579", "F 0.804 -1.800 -2.272", "O -0.019 2.441 0.539", "O 1.703 -0.448 -0.387", "O 2.258 1.997 -0.110", "H -2.763 -1.288 -0.462", "H 1.969 -0.966 0.385", "H -0.366 1.465 0.443", "H 1.123 2.332 0.238", "H -0.475 2.975 -0.132", "H -0.781 -2.326 1.473", "H 2.114 0.970 -0.225", "H 2.877 2.118 0.629"], "intermediate 3": ["O -2.031 0.772 -0.373", "As -1.580 0.065 1.246", "O -2.183 -1.597 1.048", "O 0.178 -0.369 0.749", "Si 0.878 -1.499 -0.710", "F 1.530 -2.402 -1.971", "F 2.084 -1.977 0.379", "F 1.786 -0.137 -1.127", "F -0.405 -0.926 -1.688", "O -0.412 3.071 -0.473", "O -0.194 -2.758 -0.159", "O 1.375 1.937 1.260", "H -1.617 0.221 -1.076", "H 0.235 -3.346 0.478", "H 0.745 0.445 0.923", "H -1.054 2.324 -0.476", "H -0.914 3.833 -0.146", "H -1.500 -2.155 0.551", "H 0.803 2.461 0.644", "H 2.278 2.040 0.923"], "saddle 4": ["O -1.929 0.756 -0.346", "As -1.666 0.129 1.360", "O -2.195 -1.571 1.130", "O 0.096 -0.281 1.163", "Si 0.975 -1.714 -0.920", "F 1.574 -2.497 -2.228", "F 2.108 -2.287 0.183", "F 1.823 -0.292 -0.990", "F -0.280 -0.934 -1.749", "O -0.463 3.095 -0.534", "O -0.200 -2.758 -0.279", "O 1.368 2.150 1.273", "H -1.437 0.186 -0.979", "H 0.170 -3.378 0.366", "H 0.630 0.555 1.213", "H -1.059 2.308 -0.489", "H -1.004 3.839 -0.229", "H -1.534 -2.061 0.570", "H 0.773 2.585 0.613", "H 2.250 2.169 0.872"], "the products' complex": ["O -0.669 2.329 1.375", "As 0.643 1.463 2.312", "O 1.809 1.450 0.964", "O -0.119 -0.190 2.053", "Si 1.327 -1.273 -1.585", "F 2.958 -0.887 -1.398", "F 1.637 -1.839 -3.091", "F 1.445 -2.339 -0.344", "F -0.307 -1.759 -1.787", "O -2.030 -1.305 0.352", "O 0.904 0.305 -1.326", "O -1.639 1.188 -0.951", "H -1.338 1.674 -0.148", "H 1.460 1.046 0.122", "H -0.059 0.542 -1.309", "H -1.474 -1.646 -0.375", "H 0.211 -0.802 2.733", "H -1.367 2.624 1.985", "H -2.012 0.361 -0.576", "H -1.379 -0.941 0.993"]}, "run_times": ["search by a learned potential (OrbMol-v2) plus a model of solvation, 2 runs (10 to 20 atoms): 170 to 1,205 s each on 16 vCPUs (AMD EPYC, Intel Xeon).", "convergence of saddles, with the descents to their ends, by B3LYP-D4 in C-PCM water, in PySCF, 12 runs (20 atoms): 245 to 724 s each on 8 vCPUs (AMD EPYC, Intel Xeon).", "relaxation of the lowest candidates by B3LYP-D4 in C-PCM water, in PySCF, 5 runs (20 atoms): 325 to 374 s each on 8 vCPUs (AMD EPYC, Intel Xeon).", "vibrations by B3LYP-D4 in C-PCM water, in PySCF, 9 runs (20 atoms): 414 to 926 s each on 16 vCPUs (AMD EPYC, Intel Xeon).", "search by a learned potential (OrbMol-v2) plus a model of solvation, 4 runs (2 to 10 atoms): 11 to 242 s each on 4 vCPUs (AMD EPYC, Intel Xeon).", "relaxation of the lowest candidates by B3LYP-D4 in C-PCM water, in PySCF, 5 runs (2 to 10 atoms): 12 to 187 s each on 4 vCPUs (AMD EPYC, Intel Xeon).", "vibrations by B3LYP-D4 in C-PCM water, in PySCF, 5 runs (2 to 10 atoms): 7 to 276 s each on 4 vCPUs (AMD EPYC, Intel Xeon).", "def2-TZVPD single points in PySCF, in four functionals in SMD water, and in ωB97M-V also in C-PCM and a vacuum, 14 runs (2 to 20 atoms): 11 to 864 s each on 4 vCPUs (AMD EPYC, Intel Xeon)."]}